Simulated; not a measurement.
{"material": "amorphous Sr₀.₆La₀.₄O₁.₂ on 4H-SiC", "family": "amorphous insulators on GaN and silicon carbide", "design": {"channel": "4H-SiC", "host": "Sr", "guest": "La", "share": 0.4, "nitrogen": 0}, "what": "one periodic stack of partly crystallised Sr₀.₆La₀.₄O₁.₂ and 4H-SiC(0001), with two interfaces", "formula": "La16Sr24C120H24O60Si120", "method": "Quenched from the melt with the learned potential PET-MAD, and partly relaxed in r²SCAN with the channel's inner planes held. The barriers use this stack's line-up, HSE06 edges for the channel, and dielectric-dependent PBE0 edges for the vibrating glass. The channel is two mirrored halves, whose backs are capped with hydrogen and face each other across a gap.", "check_against_measurements": {"summary": "Barriers for holes were compared with 18 photoemission values from three groups, mostly of simple oxides on GaN. A change of insulator within one group's values was 0.63 eV off, against 1.03 eV for predicting no change, but among the metal oxides alone it was hardly better than predicting no change. Barriers for electrons failed the same check (1.6 eV off, no better than no change), and oxynitrides, the interface's own dipole and the other properties are unchecked.", "properties": {"barrier for holes": {"bar": "missed, with an error in a change of 0.63 eV, where 0.5 was allowed and predicting no change gives 1.03", "least_change_taken_as_resolved": "0.65 eV"}}, "failed": {"barrier for electrons": "an error in a change of 1.63 eV, against a bar of 0.50 and 1.60 for predicting no change"}}, "known_limit": "Against 12 measured cases on GaN and SiC, ten of this method's conduction edges were within about 0.8 eV, as often high as low. MgO's was about 3 eV too low, and that of an oxide of Al and Ti 1.5 eV too high. So a change in the barrier for electrons between insulators was no better than predicting none.", "caveats": ["By our own rule, a cell is partly crystallised if its cations' strongest Bragg peak is over half a perfect crystal's. Glassy ones have 0.15 to 0.4 of it, and some lie between.", "The hybrid's gaps of these glasses can miss those of real films by about 2 eV either way. Silica's is 9.9 eV against a measured 8.9 (Afanas'ev and Stesmans, 2000), and MgO's barriers on GaN are 2.3 eV for holes and 0.1 for electrons, against a measured 1.2 and 2.8 (Supardan and colleagues, 2019)."], "quench_ps": 13.8, "partly_crystallised": true, "strongest_bragg_peak_of_the_cations": 0.69, "barriers_ev": {"electrons": -0.873, "holes": 2.187}, "r2scan_gap_at_one_k_point_ev": 1.553, "largest_force_left_ev_angstrom": 0.075, "structure_from_learned_potential": {"lattice_angstrom": [[9.228, 5.328, 0.0], [-9.228, 5.328, 0.0], [0.0, 0.0, 49.047]], "sites_fractional": [["Si", 0.0027, 0.5014, 0.5595], ["Si", 0.1697, 0.8298, 0.5594], ["Si", 0.0018, 0.0015, 0.5599], ["Si", 0.1659, 0.3322, 0.5603], ["Si", 0.3393, 0.6737, 0.5597], ["Si", 0.3327, 0.1624, 0.559], ["Si", 0.497, 0.4983, 0.5604], ["Si", 0.673, 0.848, 0.5599], ["Si", 0.5029, 0.001, 0.5472], ["Si", 0.6552, 0.3243, 0.5597], ["Si", 0.8332, 0.6656, 0.562], ["Si", 0.8359, 0.1735, 0.559], ["C", 0.1696, 0.6666, 0.5458], ["C", 0.3336, 0.9981, 0.5448], ["C", 0.168, 0.1665, 0.5465], ["C", 0.333, 0.5021, 0.5472], ["C", 0.5034, 0.8341, 0.5445], ["C", 0.4963, 0.3323, 0.5459], ["C", 0.6676, 0.6712, 0.5485], ["C", 0.8386, 0.0068, 0.5459], ["C", 0.669, 0.1688, 0.5445], ["C", 0.8292, 0.4964, 0.548], ["C", 0.0012, 0.832, 0.5476], ["C", 0.0025, 0.3358, 0.546], ["Si", 0.1666, 0.6659, 0.5077], ["Si", 0.3319, 0.9996, 0.5062], ["Si", 0.1667, 0.1671, 0.5079], ["Si", 0.3326, 0.4999, 0.5083], ["Si", 0.5005, 0.8318, 0.5061], ["Si", 0.4992, 0.3339, 0.5077], ["Si", 0.6674, 0.6676, 0.5088], ["Si", 0.835, 0.0012, 0.5077], ["Si", 0.6685, 0.1685, 0.5061], ["Si", 0.8323, 0.4998, 0.5086], ["Si", 0.9994, 0.8323, 0.5084], ["Si", 0.0011, 0.3338, 0.5078], ["C", 0.1667, 0.5, 0.4947], ["C", 0.3333, 0.8333, 0.4947], ["C", 0.1667, 1.0, 0.4947], ["C", 0.3333, 0.3333, 0.4947], ["C", 0.5, 0.6667, 0.4947], ["C", 0.5, 0.1667, 0.4947], ["C", 0.6667, 0.5, 0.4947], ["C", 0.8333, 0.8333, 0.4947], ["C", 0.6667, 1.0, 0.4947], ["C", 0.8333, 0.3333, 0.4947], ["C", 0.0, 0.6667, 0.4947], ["C", 0.0, 0.1667, 0.4947], ["Si", 0.1667, 0.5, 0.4561], ["Si", 0.3333, 0.8333, 0.4561], ["Si", 0.1667, 1.0, 0.4561], ["Si", 0.3333, 0.3333, 0.4561], ["Si", 0.5, 0.6667, 0.4561], ["Si", 0.5, 0.1667, 0.4561], ["Si", 0.6667, 0.5, 0.4561], ["Si", 0.8333, 0.8333, 0.4561], ["Si", 0.6667, 1.0, 0.4561], ["Si", 0.8333, 0.3333, 0.4561], ["Si", 0.0, 0.6667, 0.4561], ["Si", 0.0, 0.1667, 0.4561], ["C", 0.1667, 0.6667, 0.4432], ["C", 0.3333, 0.0, 0.4432], ["C", 0.1667, 0.1667, 0.4432], ["C", 0.3333, 0.5, 0.4432], ["C", 0.5, 0.8333, 0.4432], ["C", 0.5, 0.3333, 0.4432], ["C", 0.6667, 0.6667, 0.4432], ["C", 0.8333, 0.0, 0.4432], ["C", 0.6667, 0.1667, 0.4432], ["C", 0.8333, 0.5, 0.4432], ["C", 0.0, 0.8333, 0.4432], ["C", 0.0, 0.3333, 0.4432], ["Si", 0.1667, 0.6667, 0.4047], ["Si", 0.3333, 0.0, 0.4047], ["Si", 0.1667, 0.1667, 0.4047], ["Si", 0.3333, 0.5, 0.4047], ["Si", 0.5, 0.8333, 0.4047], ["Si", 0.5, 0.3333, 0.4047], ["Si", 0.6667, 0.6667, 0.4047], ["Si", 0.8333, 0.0, 0.4047], ["Si", 0.6667, 0.1667, 0.4047], ["Si", 0.8333, 0.5, 0.4047], ["Si", 0.0, 0.8333, 0.4047], ["Si", 0.0, 0.3333, 0.4047], ["C", 1.0, 0.5, 0.392], ["C", 0.1667, 0.8333, 0.392], ["C", 0.0, 0.0, 0.392], ["C", 0.1667, 0.3333, 0.392], ["C", 0.3333, 0.6667, 0.392], ["C", 0.3333, 0.1667, 0.392], ["C", 0.5, 0.5, 0.392], ["C", 0.6667, 0.8333, 0.392], ["C", 0.5, 1.0, 0.392], ["C", 0.6667, 0.3333, 0.392], ["C", 0.8333, 0.6667, 0.392], ["C", 0.8333, 0.1667, 0.392], ["Si", 1.0, 0.5, 0.3534], ["Si", 0.1667, 0.8333, 0.3534], ["Si", 0.0, 0.0, 0.3534], ["Si", 0.1667, 0.3333, 0.3534], ["Si", 0.3333, 0.6667, 0.3534], ["Si", 0.3333, 0.1667, 0.3534], ["Si", 0.5, 0.5, 0.3534], ["Si", 0.6667, 0.8333, 0.3534], ["Si", 0.5, 1.0, 0.3534], ["Si", 0.6667, 0.3333, 0.3534], ["Si", 0.8333, 0.6667, 0.3534], ["Si", 0.8333, 0.1667, 0.3534], ["C", 0.1667, 0.6667, 0.3405], ["C", 0.3333, 0.0, 0.3405], ["C", 0.1667, 0.1667, 0.3405], ["C", 0.3333, 0.5, 0.3405], ["C", 0.5, 0.8333, 0.3405], ["C", 0.5, 0.3333, 0.3405], ["C", 0.6667, 0.6667, 0.3405], ["C", 0.8333, 0.0, 0.3405], ["C", 0.6667, 0.1667, 0.3405], ["C", 0.8333, 0.5, 0.3405], ["C", 0.0, 0.8333, 0.3405], ["C", 0.0, 0.3333, 0.3405], ["H", 0.1667, 0.6667, 0.3187], ["H", 0.3333, 0.0, 0.3187], ["H", 0.1667, 0.1667, 0.3187], ["H", 0.3333, 0.5, 0.3187], ["H", 0.5, 0.8333, 0.3187], ["H", 0.5, 0.3333, 0.3187], ["H", 0.6667, 0.6667, 0.3187], ["H", 0.8333, 0.0, 0.3187], ["H", 0.6667, 0.1667, 0.3187], ["H", 0.8333, 0.5, 0.3187], ["H", 0.0, 0.8333, 0.3187], ["H", 0.0, 0.3333, 0.3187], ["Si", 0.9927, 0.4991, 0.998], ["Si", 0.1691, 0.8341, 0.9971], ["Si", 0.0041, 0.0088, 0.9986], ["Si", 0.1656, 0.3353, 0.9982], ["Si", 0.3348, 0.6646, 0.999], ["Si", 0.3337, 0.1645, 0.9985], ["Si", 0.5036, 0.4992, 0.9979], ["Si", 0.668, 0.8352, 0.9994], ["Si", 0.5039, 0.9944, 0.9987], ["Si", 0.6619, 0.3256, 0.0006], ["Si", 0.837, 0.6768, 0.9993], ["Si", 0.8341, 0.1689, 0.0123], ["C", 0.164, 0.6643, 0.0111], ["C", 0.3363, 0.9983, 0.0114], ["C", 0.169, 0.1705, 0.0122], ["C", 0.3349, 0.4982, 0.0118], ["C", 0.5005, 0.8305, 0.013], ["C", 0.4992, 0.3318, 0.0124], ["C", 0.6674, 0.6683, 0.0122], ["C", 0.8351, 0.0012, 0.0137], ["C", 0.6644, 0.1637, 0.0145], ["C", 0.8292, 0.5009, 0.0118], ["C", 0.0049, 0.8401, 0.0117], ["C", 0.001, 0.3378, 0.013], ["Si", 0.1661, 0.6668, 0.0503], ["Si", 0.3332, 0.9989, 0.0503], ["Si", 0.1679, 0.1674, 0.0507], ["Si", 0.3343, 0.4995, 0.0505], ["Si", 0.4992, 0.8321, 0.051], ["Si", 0.4994, 0.3336, 0.0509], ["Si", 0.6659, 0.6662, 0.0508], ["Si", 0.8336, 0.9984, 0.0525], ["Si", 0.6644, 0.1659, 0.0529], ["Si", 0.8327, 0.5012, 0.0507], ["Si", 0.0018, 0.8349, 0.0505], ["Si", 0.0022, 0.3362, 0.0523], ["C", 0.1667, 0.5, 0.0641], ["C", 0.3333, 0.8333, 0.0641], ["C", 0.1667, 1.0, 0.0641], ["C", 0.3333, 0.3333, 0.0641], ["C", 0.5, 0.6667, 0.0641], ["C", 0.5, 0.1667, 0.0641], ["C", 0.6667, 0.5, 0.0641], ["C", 0.8333, 0.8333, 0.0641], ["C", 0.6667, 1.0, 0.0641], ["C", 0.8333, 0.3333, 0.0641], ["C", 0.0, 0.6667, 0.0641], ["C", 0.0, 0.1667, 0.0641], ["Si", 0.1667, 0.5, 0.1027], ["Si", 0.3333, 0.8333, 0.1027], ["Si", 0.1667, 1.0, 0.1027], ["Si", 0.3333, 0.3333, 0.1027], ["Si", 0.5, 0.6667, 0.1027], ["Si", 0.5, 0.1667, 0.1027], ["Si", 0.6667, 0.5, 0.1027], ["Si", 0.8333, 0.8333, 0.1027], ["Si", 0.6667, 1.0, 0.1027], ["Si", 0.8333, 0.3333, 0.1027], ["Si", 0.0, 0.6667, 0.1027], ["Si", 0.0, 0.1667, 0.1027], ["C", 0.1667, 0.6667, 0.1155], ["C", 0.3333, 0.0, 0.1155], ["C", 0.1667, 0.1667, 0.1155], ["C", 0.3333, 0.5, 0.1155], ["C", 0.5, 0.8333, 0.1155], ["C", 0.5, 0.3333, 0.1155], ["C", 0.6667, 0.6667, 0.1155], ["C", 0.8333, 0.0, 0.1155], ["C", 0.6667, 0.1667, 0.1155], ["C", 0.8333, 0.5, 0.1155], ["C", 0.0, 0.8333, 0.1155], ["C", 0.0, 0.3333, 0.1155], ["Si", 0.1667, 0.6667, 0.154], ["Si", 0.3333, 0.0, 0.154], ["Si", 0.1667, 0.1667, 0.154], ["Si", 0.3333, 0.5, 0.154], ["Si", 0.5, 0.8333, 0.154], ["Si", 0.5, 0.3333, 0.154], ["Si", 0.6667, 0.6667, 0.154], ["Si", 0.8333, 0.0, 0.154], ["Si", 0.6667, 0.1667, 0.154], ["Si", 0.8333, 0.5, 0.154], ["Si", 0.0, 0.8333, 0.154], ["Si", 0.0, 0.3333, 0.154], ["C", 1.0, 0.5, 0.1667], ["C", 0.1667, 0.8333, 0.1667], ["C", 0.0, 0.0, 0.1667], ["C", 0.1667, 0.3333, 0.1667], ["C", 0.3333, 0.6667, 0.1667], ["C", 0.3333, 0.1667, 0.1667], ["C", 0.5, 0.5, 0.1667], ["C", 0.6667, 0.8333, 0.1667], ["C", 0.5, 1.0, 0.1667], ["C", 0.6667, 0.3333, 0.1667], ["C", 0.8333, 0.6667, 0.1667], ["C", 0.8333, 0.1667, 0.1667], ["Si", 1.0, 0.5, 0.2053], ["Si", 0.1667, 0.8333, 0.2053], ["Si", 0.0, 0.0, 0.2053], ["Si", 0.1667, 0.3333, 0.2053], ["Si", 0.3333, 0.6667, 0.2053], ["Si", 0.3333, 0.1667, 0.2053], ["Si", 0.5, 0.5, 0.2053], ["Si", 0.6667, 0.8333, 0.2053], ["Si", 0.5, 1.0, 0.2053], ["Si", 0.6667, 0.3333, 0.2053], ["Si", 0.8333, 0.6667, 0.2053], ["Si", 0.8333, 0.1667, 0.2053], ["C", 0.1667, 0.6667, 0.2182], ["C", 0.3333, 0.0, 0.2182], ["C", 0.1667, 0.1667, 0.2182], ["C", 0.3333, 0.5, 0.2182], ["C", 0.5, 0.8333, 0.2182], ["C", 0.5, 0.3333, 0.2182], ["C", 0.6667, 0.6667, 0.2182], ["C", 0.8333, 0.0, 0.2182], ["C", 0.6667, 0.1667, 0.2182], ["C", 0.8333, 0.5, 0.2182], ["C", 0.0, 0.8333, 0.2182], ["C", 0.0, 0.3333, 0.2182], ["H", 0.1667, 0.6667, 0.24], ["H", 0.3333, 0.0, 0.24], ["H", 0.1667, 0.1667, 0.24], ["H", 0.3333, 0.5, 0.24], ["H", 0.5, 0.8333, 0.24], ["H", 0.5, 0.3333, 0.24], ["H", 0.6667, 0.6667, 0.24], ["H", 0.8333, 0.0, 0.24], ["H", 0.6667, 0.1667, 0.24], ["H", 0.8333, 0.5, 0.24], ["H", 0.0, 0.8333, 0.24], ["H", 0.0, 0.3333, 0.24], ["Sr", 0.6415, 0.6953, 0.6189], ["O", 0.9193, 0.5239, 0.7285], ["O", 0.6219, 0.2814, 0.5916], ["O", 0.1963, 0.8361, 0.5919], ["Sr", 0.3047, 0.3173, 0.9372], ["O", 0.9688, 0.4839, 0.9649], ["Sr", 0.2732, 0.4371, 0.6838], ["Sr", 0.1986, 0.7718, 0.6839], ["O", 0.3325, 0.1608, 0.9656], ["O", 0.0123, 0.5092, 0.5924], ["O", 0.2692, 0.2907, 0.8304], ["O", 0.2321, 0.049, 0.9011], ["Sr", 0.2943, 0.7356, 0.8048], ["O", 0.654, 0.2928, 0.968], ["La", 0.4931, 0.4437, 0.8059], ["O", 0.6947, 0.6506, 0.7772], ["La", 0.5199, 0.149, 0.6779], ["O", 0.9379, 0.0586, 0.8033], ["O", 0.2882, 0.9563, 0.825], ["O", 0.5263, 0.5979, 0.6638], ["La", 0.6306, 0.9553, 0.8797], ["O", 0.168, 0.8311, 0.9636], ["O", 0.7743, 0.1633, 0.8449], ["Sr", 0.9515, 0.7615, 0.7506], ["O", 0.5972, 0.3536, 0.8419], ["O", 0.5779, 0.6283, 0.8391], ["Sr", 0.0226, 0.8903, 0.9342], ["O", 0.8272, 0.1925, 0.5914], ["O", 0.673, 0.8853, 0.5919], ["La", 0.0134, 0.2834, 0.8225], ["O", 0.975, 0.755, 0.6734], ["Sr", 0.5279, 0.6992, 0.9361], ["O", 0.0991, 0.3223, 0.7223], ["Sr", 0.9092, 0.3653, 0.6921], ["O", 0.7122, 0.3858, 0.6665], ["O", 0.1607, 0.324, 0.5937], ["Sr", 0.8044, 0.4331, 0.6188], ["O", 0.3678, 0.7092, 0.5922], ["La", 0.4223, 0.9441, 0.7433], ["O", 0.1923, 0.7628, 0.7616], ["Sr", 0.0115, 0.9877, 0.6886], ["O", 0.5875, 0.3508, 0.9048], ["Sr", 0.9111, 0.1142, 0.7551], ["Sr", 0.1945, 0.5303, 0.62], ["La", 0.546, 0.6514, 0.743], ["O", 0.4872, 0.4858, 0.5934], ["O", 0.6904, 0.8579, 0.967], ["Sr", 0.3012, 0.2209, 0.7368], ["O", 0.341, 0.6638, 0.9662], ["O", 0.7668, 0.8013, 0.7154], ["La", 0.1246, 0.513, 0.751], ["O", 0.6498, 0.1528, 0.7173], ["O", 0.8905, 0.5863, 0.8994], ["Sr", 0.1726, 0.0639, 0.7998], ["O", 0.6115, 0.0411, 0.6491], ["O", 0.9646, 0.3392, 0.7799], ["O", 0.1447, 0.3384, 0.9657], ["O", 0.5372, 0.4485, 0.7217], ["La", 0.9071, 0.1006, 0.6244], ["La", 0.4466, 0.9816, 0.61], ["La", 0.7532, 0.3183, 0.8777], ["O", 0.1287, 0.5314, 0.6672], ["Sr", 0.1672, 0.6417, 0.9369], ["O", 0.4907, 0.8463, 0.8403], ["O", 0.7402, 0.1547, 0.9095], ["O", 0.4159, 0.7595, 0.7162], ["O", 0.1271, 0.2087, 0.6558], ["La", 0.3595, 0.5989, 0.8624], ["O", 0.5147, 0.4974, 0.9643], ["La", 0.5372, 0.0959, 0.8207], ["La", 0.6816, 0.5929, 0.8778], ["O", 0.4502, 0.2299, 0.7781], ["O", 0.5369, 0.0009, 0.9666], ["Sr", 0.0489, 0.8566, 0.6246], ["O", 0.3294, 0.1297, 0.5913], ["Sr", 0.4646, 0.1015, 0.933], ["O", 0.9984, 0.0027, 0.5932], ["O", 0.3136, 0.9661, 0.6466], ["La", 0.3777, 0.2378, 0.8713], ["La", 0.7301, 0.5994, 0.6854], ["O", 0.8336, 0.662, 0.5959], ["O", 0.9945, 0.029, 0.9661], ["Sr", 0.3267, 0.286, 0.6218], ["Sr", 0.6833, 0.356, 0.7481], ["O", 0.3738, 0.759, 0.8987], ["O", 0.3224, 0.0348, 0.7094], ["Sr", 0.6172, 0.8577, 0.68], ["O", 0.8456, 0.6937, 0.966], ["O", 0.8274, 0.9019, 0.6515], ["O", 0.4131, 0.4633, 0.8922], ["Sr", 0.2582, 0.8726, 0.8714], ["Sr", 0.6896, 0.8503, 0.8094], ["O", 0.3544, 0.5489, 0.7753], ["O", 0.7079, 0.794, 0.8973], ["O", 0.5005, 0.0892, 0.8713], ["O", 0.552, 0.9467, 0.7826], ["Sr", 0.817, 0.1124, 0.9526], ["La", 0.7594, 0.4885, 0.9419], ["O", 0.0756, 0.0238, 0.7509], ["O", 0.1551, 0.5353, 0.8388]]}, "structure_after_r2scan": {"lattice_angstrom": [[9.228, 5.328, 0.0], [-9.228, 5.328, 0.0], [0.0, 0.0, 49.047]], "sites_fractional": [["Si", 0.0023, 0.5006, 0.5593], ["Si", 0.1696, 0.8288, 0.5596], ["Si", 0.0017, 0.0004, 0.5601], ["Si", 0.1646, 0.331, 0.5597], ["Si", 0.3389, 0.6719, 0.5596], ["Si", 0.3316, 0.1617, 0.5585], ["Si", 0.4946, 0.495, 0.5606], ["Si", 0.6727, 0.8458, 0.5601], ["Si", 0.5023, 0.9993, 0.5474], ["Si", 0.6523, 0.3204, 0.5591], ["Si", 0.8318, 0.6635, 0.5621], ["Si", 0.8354, 0.1726, 0.5586], ["C", 0.1691, 0.666, 0.5459], ["C", 0.333, 0.9969, 0.5447], ["C", 0.1669, 0.1651, 0.5463], ["C", 0.3324, 0.5006, 0.547], ["C", 0.5035, 0.8333, 0.5447], ["C", 0.4954, 0.3312, 0.5457], ["C", 0.6661, 0.6688, 0.5489], ["C", 0.838, 0.0053, 0.5462], ["C", 0.6681, 0.1668, 0.5441], ["C", 0.8279, 0.4945, 0.5481], ["C", 0.0005, 0.8307, 0.5479], ["C", 0.0015, 0.3351, 0.5457], ["Si", 0.1665, 0.6656, 0.5077], ["Si", 0.3319, 0.9993, 0.5061], ["Si", 0.1666, 0.167, 0.5079], ["Si", 0.3324, 0.4996, 0.5083], ["Si", 0.5005, 0.8317, 0.5061], ["Si", 0.499, 0.3339, 0.5076], ["Si", 0.6671, 0.6672, 0.5089], ["Si", 0.8351, 0.001, 0.5078], ["Si", 0.6684, 0.168, 0.5058], ["Si", 0.8318, 0.4993, 0.5086], ["Si", 0.9993, 0.8319, 0.5085], ["Si", 0.001, 0.3337, 0.5077], ["C", 0.1667, 0.5, 0.4947], ["C", 0.3333, 0.8333, 0.4947], ["C", 0.1667, 1.0, 0.4947], ["C", 0.3333, 0.3333, 0.4947], ["C", 0.5, 0.6667, 0.4947], ["C", 0.5, 0.1667, 0.4947], ["C", 0.6667, 0.5, 0.4947], ["C", 0.8333, 0.8333, 0.4947], ["C", 0.6667, 1.0, 0.4947], ["C", 0.8333, 0.3333, 0.4947], ["C", 0.0, 0.6667, 0.4947], ["C", 0.0, 0.1667, 0.4947], ["Si", 0.1667, 0.5, 0.4561], ["Si", 0.3333, 0.8333, 0.4561], ["Si", 0.1667, 1.0, 0.4561], ["Si", 0.3333, 0.3333, 0.4561], ["Si", 0.5, 0.6667, 0.4561], ["Si", 0.5, 0.1667, 0.4561], ["Si", 0.6667, 0.5, 0.4561], ["Si", 0.8333, 0.8333, 0.4561], ["Si", 0.6667, 1.0, 0.4561], ["Si", 0.8333, 0.3333, 0.4561], ["Si", 0.0, 0.6667, 0.4561], ["Si", 0.0, 0.1667, 0.4561], ["C", 0.1667, 0.6667, 0.4432], ["C", 0.3333, 0.0, 0.4432], ["C", 0.1667, 0.1667, 0.4432], ["C", 0.3333, 0.5, 0.4432], ["C", 0.5, 0.8333, 0.4432], ["C", 0.5, 0.3333, 0.4432], ["C", 0.6667, 0.6667, 0.4432], ["C", 0.8333, 0.0, 0.4432], ["C", 0.6667, 0.1667, 0.4432], ["C", 0.8333, 0.5, 0.4432], ["C", 0.0, 0.8333, 0.4432], ["C", 0.0, 0.3333, 0.4432], ["Si", 0.1667, 0.6667, 0.4047], ["Si", 0.3333, 0.0, 0.4047], ["Si", 0.1667, 0.1667, 0.4047], ["Si", 0.3333, 0.5, 0.4047], ["Si", 0.5, 0.8333, 0.4047], ["Si", 0.5, 0.3333, 0.4047], ["Si", 0.6667, 0.6667, 0.4047], ["Si", 0.8333, 0.0, 0.4047], ["Si", 0.6667, 0.1667, 0.4047], ["Si", 0.8333, 0.5, 0.4047], ["Si", 0.0, 0.8333, 0.4047], ["Si", 0.0, 0.3333, 0.4047], ["C", 1.0, 0.5, 0.392], ["C", 0.1667, 0.8333, 0.392], ["C", 0.0, 0.0, 0.392], ["C", 0.1667, 0.3333, 0.392], ["C", 0.3333, 0.6667, 0.392], ["C", 0.3333, 0.1667, 0.392], ["C", 0.5, 0.5, 0.392], ["C", 0.6667, 0.8333, 0.392], ["C", 0.5, 1.0, 0.392], ["C", 0.6667, 0.3333, 0.392], ["C", 0.8333, 0.6667, 0.392], ["C", 0.8333, 0.1667, 0.392], ["Si", 1.0, 0.5, 0.3534], ["Si", 0.1667, 0.8333, 0.3534], ["Si", 0.0, 0.0, 0.3534], ["Si", 0.1667, 0.3333, 0.3534], ["Si", 0.3333, 0.6667, 0.3534], ["Si", 0.3333, 0.1667, 0.3534], ["Si", 0.5, 0.5, 0.3534], ["Si", 0.6667, 0.8333, 0.3534], ["Si", 0.5, 1.0, 0.3534], ["Si", 0.6667, 0.3333, 0.3534], ["Si", 0.8333, 0.6667, 0.3534], ["Si", 0.8333, 0.1667, 0.3534], ["C", 0.1667, 0.6667, 0.3405], ["C", 0.3333, 0.0, 0.3405], ["C", 0.1667, 0.1667, 0.3405], ["C", 0.3333, 0.5, 0.3405], ["C", 0.5, 0.8333, 0.3405], ["C", 0.5, 0.3333, 0.3405], ["C", 0.6667, 0.6667, 0.3405], ["C", 0.8333, 0.0, 0.3405], ["C", 0.6667, 0.1667, 0.3405], ["C", 0.8333, 0.5, 0.3405], ["C", 0.0, 0.8333, 0.3405], ["C", 0.0, 0.3333, 0.3405], ["H", 0.1667, 0.6667, 0.3187], ["H", 0.3333, 0.0, 0.3187], ["H", 0.1667, 0.1667, 0.3187], ["H", 0.3333, 0.5, 0.3187], ["H", 0.5, 0.8333, 0.3187], ["H", 0.5, 0.3333, 0.3187], ["H", 0.6667, 0.6667, 0.3187], ["H", 0.8333, 0.0, 0.3187], ["H", 0.6667, 0.1667, 0.3187], ["H", 0.8333, 0.5, 0.3187], ["H", 0.0, 0.8333, 0.3187], ["H", 0.0, 0.3333, 0.3187], ["Si", 0.9906, 0.4977, 0.9982], ["Si", 0.1678, 0.8342, 0.9974], ["Si", 0.0016, 0.01, 0.999], ["Si", 0.1656, 0.3361, 0.9984], ["Si", 0.3338, 0.6649, 0.9996], ["Si", 0.3314, 0.1642, 0.9989], ["Si", 0.5026, 0.4995, 0.9983], ["Si", 0.6662, 0.8347, 0.9999], ["Si", 0.5013, 0.9938, 0.999], ["Si", 0.6608, 0.3255, 0.0007], ["Si", 0.835, 0.6752, 0.9993], ["Si", 0.8338, 0.1687, 0.0118], ["C", 0.1628, 0.664, 0.0111], ["C", 0.3347, 0.9984, 0.0116], ["C", 0.1678, 0.1706, 0.0124], ["C", 0.3345, 0.4989, 0.0121], ["C", 0.4989, 0.8306, 0.0133], ["C", 0.4981, 0.3314, 0.0124], ["C", 0.6666, 0.6681, 0.0123], ["C", 0.833, 0.0006, 0.0141], ["C", 0.664, 0.1633, 0.0143], ["C", 0.828, 0.5005, 0.0118], ["C", 0.003, 0.8398, 0.0115], ["C", 0.0002, 0.3372, 0.0131], ["Si", 0.1656, 0.6666, 0.0502], ["Si", 0.3329, 0.9987, 0.0504], ["Si", 0.1678, 0.1675, 0.0507], ["Si", 0.3343, 0.4994, 0.0506], ["Si", 0.4989, 0.832, 0.0511], ["Si", 0.4993, 0.3336, 0.0508], ["Si", 0.6657, 0.6662, 0.0508], ["Si", 0.8331, 0.9984, 0.0526], ["Si", 0.6644, 0.1656, 0.0528], ["Si", 0.8322, 0.501, 0.0507], ["Si", 0.0015, 0.835, 0.0504], ["Si", 0.0019, 0.3358, 0.0523], ["C", 0.1667, 0.5, 0.0641], ["C", 0.3333, 0.8333, 0.0641], ["C", 0.1667, 1.0, 0.0641], ["C", 0.3333, 0.3333, 0.0641], ["C", 0.5, 0.6667, 0.0641], ["C", 0.5, 0.1667, 0.0641], ["C", 0.6667, 0.5, 0.0641], ["C", 0.8333, 0.8333, 0.0641], ["C", 0.6667, 1.0, 0.0641], ["C", 0.8333, 0.3333, 0.0641], ["C", 0.0, 0.6667, 0.0641], ["C", 0.0, 0.1667, 0.0641], ["Si", 0.1667, 0.5, 0.1027], ["Si", 0.3333, 0.8333, 0.1027], ["Si", 0.1667, 1.0, 0.1027], ["Si", 0.3333, 0.3333, 0.1027], ["Si", 0.5, 0.6667, 0.1027], ["Si", 0.5, 0.1667, 0.1027], ["Si", 0.6667, 0.5, 0.1027], ["Si", 0.8333, 0.8333, 0.1027], ["Si", 0.6667, 1.0, 0.1027], ["Si", 0.8333, 0.3333, 0.1027], ["Si", 0.0, 0.6667, 0.1027], ["Si", 0.0, 0.1667, 0.1027], ["C", 0.1667, 0.6667, 0.1155], ["C", 0.3333, 0.0, 0.1155], ["C", 0.1667, 0.1667, 0.1155], ["C", 0.3333, 0.5, 0.1155], ["C", 0.5, 0.8333, 0.1155], ["C", 0.5, 0.3333, 0.1155], ["C", 0.6667, 0.6667, 0.1155], ["C", 0.8333, 0.0, 0.1155], ["C", 0.6667, 0.1667, 0.1155], ["C", 0.8333, 0.5, 0.1155], ["C", 0.0, 0.8333, 0.1155], ["C", 0.0, 0.3333, 0.1155], ["Si", 0.1667, 0.6667, 0.154], ["Si", 0.3333, 0.0, 0.154], ["Si", 0.1667, 0.1667, 0.154], ["Si", 0.3333, 0.5, 0.154], ["Si", 0.5, 0.8333, 0.154], ["Si", 0.5, 0.3333, 0.154], ["Si", 0.6667, 0.6667, 0.154], ["Si", 0.8333, 0.0, 0.154], ["Si", 0.6667, 0.1667, 0.154], ["Si", 0.8333, 0.5, 0.154], ["Si", 0.0, 0.8333, 0.154], ["Si", 0.0, 0.3333, 0.154], ["C", 1.0, 0.5, 0.1667], ["C", 0.1667, 0.8333, 0.1667], ["C", 0.0, 0.0, 0.1667], ["C", 0.1667, 0.3333, 0.1667], ["C", 0.3333, 0.6667, 0.1667], ["C", 0.3333, 0.1667, 0.1667], ["C", 0.5, 0.5, 0.1667], ["C", 0.6667, 0.8333, 0.1667], ["C", 0.5, 1.0, 0.1667], ["C", 0.6667, 0.3333, 0.1667], ["C", 0.8333, 0.6667, 0.1667], ["C", 0.8333, 0.1667, 0.1667], ["Si", 1.0, 0.5, 0.2053], ["Si", 0.1667, 0.8333, 0.2053], ["Si", 0.0, 0.0, 0.2053], ["Si", 0.1667, 0.3333, 0.2053], ["Si", 0.3333, 0.6667, 0.2053], ["Si", 0.3333, 0.1667, 0.2053], ["Si", 0.5, 0.5, 0.2053], ["Si", 0.6667, 0.8333, 0.2053], ["Si", 0.5, 1.0, 0.2053], ["Si", 0.6667, 0.3333, 0.2053], ["Si", 0.8333, 0.6667, 0.2053], ["Si", 0.8333, 0.1667, 0.2053], ["C", 0.1667, 0.6667, 0.2182], ["C", 0.3333, 0.0, 0.2182], ["C", 0.1667, 0.1667, 0.2182], ["C", 0.3333, 0.5, 0.2182], ["C", 0.5, 0.8333, 0.2182], ["C", 0.5, 0.3333, 0.2182], ["C", 0.6667, 0.6667, 0.2182], ["C", 0.8333, 0.0, 0.2182], ["C", 0.6667, 0.1667, 0.2182], ["C", 0.8333, 0.5, 0.2182], ["C", 0.0, 0.8333, 0.2182], ["C", 0.0, 0.3333, 0.2182], ["H", 0.1667, 0.6667, 0.24], ["H", 0.3333, 0.0, 0.24], ["H", 0.1667, 0.1667, 0.24], ["H", 0.3333, 0.5, 0.24], ["H", 0.5, 0.8333, 0.24], ["H", 0.5, 0.3333, 0.24], ["H", 0.6667, 0.6667, 0.24], ["H", 0.8333, 0.0, 0.24], ["H", 0.6667, 0.1667, 0.24], ["H", 0.8333, 0.5, 0.24], ["H", 0.0, 0.8333, 0.24], ["H", 0.0, 0.3333, 0.24], ["Sr", 0.6337, 0.6848, 0.6192], ["O", 0.9351, 0.5147, 0.7272], ["O", 0.6144, 0.2711, 0.591], ["O", 0.1972, 0.8367, 0.5923], ["Sr", 0.3057, 0.3193, 0.9375], ["O", 0.9638, 0.4806, 0.9652], ["Sr", 0.2826, 0.4531, 0.6838], ["Sr", 0.2284, 0.7916, 0.6831], ["O", 0.3265, 0.1587, 0.9659], ["O", 0.0119, 0.5106, 0.5922], ["O", 0.2451, 0.2895, 0.8303], ["O", 0.2149, 0.047, 0.9017], ["Sr", 0.26, 0.7541, 0.8059], ["O", 0.6522, 0.2912, 0.9679], ["La", 0.4778, 0.4406, 0.8054], ["O", 0.6522, 0.6603, 0.7826], ["La", 0.5482, 0.1591, 0.6785], ["O", 0.9204, 0.054, 0.8009], ["O", 0.2595, 0.9612, 0.8261], ["O", 0.5376, 0.5993, 0.6662], ["La", 0.6017, 0.9437, 0.8799], ["O", 0.1673, 0.8315, 0.9639], ["O", 0.7522, 0.157, 0.8434], ["Sr", 0.0019, 0.7774, 0.739], ["O", 0.5761, 0.3509, 0.8428], ["O", 0.5459, 0.6222, 0.8402], ["Sr", 0.0195, 0.8938, 0.9363], ["O", 0.8243, 0.1919, 0.5912], ["O", 0.6762, 0.8811, 0.5925], ["La", 0.9842, 0.2757, 0.8197], ["O", 0.0043, 0.7803, 0.6864], ["Sr", 0.5239, 0.6997, 0.9371], ["O", 0.0898, 0.3151, 0.7185], ["Sr", 0.9293, 0.3692, 0.6891], ["O", 0.7319, 0.3979, 0.6655], ["O", 0.1571, 0.3222, 0.5929], ["Sr", 0.8013, 0.423, 0.6171], ["O", 0.3694, 0.7054, 0.5921], ["La", 0.4376, 0.9381, 0.7423], ["O", 0.2037, 0.7541, 0.7582], ["Sr", 0.0213, 0.0136, 0.6892], ["O", 0.5613, 0.3462, 0.9063], ["Sr", 0.9027, 0.094, 0.7513], ["Sr", 0.1929, 0.5262, 0.619], ["La", 0.5573, 0.6435, 0.7419], ["O", 0.4816, 0.4774, 0.5936], ["O", 0.6875, 0.8576, 0.9674], ["Sr", 0.3317, 0.2379, 0.7395], ["O", 0.3409, 0.6655, 0.9667], ["O", 0.7761, 0.8223, 0.717], ["La", 0.1285, 0.494, 0.75], ["O", 0.674, 0.1381, 0.7166], ["O", 0.8619, 0.5627, 0.897], ["Sr", 0.1539, 0.0696, 0.799], ["O", 0.6387, 0.0502, 0.6491], ["O", 0.9352, 0.3244, 0.7759], ["O", 0.1493, 0.3446, 0.9659], ["O", 0.587, 0.4571, 0.7227], ["La", 0.8853, 0.0838, 0.6239], ["La", 0.4473, 0.9945, 0.6093], ["La", 0.7254, 0.3089, 0.8781], ["O", 0.1474, 0.5528, 0.6661], ["Sr", 0.1647, 0.6383, 0.9382], ["O", 0.4509, 0.836, 0.8413], ["O", 0.7158, 0.1434, 0.9096], ["O", 0.4217, 0.7499, 0.7149], ["O", 0.1123, 0.2198, 0.6552], ["La", 0.3295, 0.5891, 0.8611], ["O", 0.5144, 0.4985, 0.9647], ["La", 0.5173, 0.1016, 0.8203], ["La", 0.6537, 0.5835, 0.878], ["O", 0.4669, 0.2288, 0.7812], ["O", 0.5307, 0.9988, 0.9668], ["Sr", 0.0413, 0.8512, 0.6239], ["O", 0.3263, 0.1279, 0.5908], ["Sr", 0.4512, 0.0949, 0.9335], ["O", 0.9996, 0.0012, 0.5935], ["O", 0.3327, 0.9928, 0.6467], ["La", 0.3516, 0.2328, 0.8712], ["La", 0.7479, 0.6049, 0.6863], ["O", 0.831, 0.6585, 0.596], ["O", 0.9885, 0.0335, 0.9667], ["Sr", 0.3101, 0.2751, 0.6214], ["Sr", 0.7201, 0.3403, 0.7499], ["O", 0.357, 0.7573, 0.899], ["O", 0.3564, 0.0495, 0.7106], ["Sr", 0.631, 0.8596, 0.6811], ["O", 0.8421, 0.6893, 0.9659], ["O", 0.8368, 0.8819, 0.651], ["O", 0.3855, 0.4574, 0.8916], ["Sr", 0.2414, 0.8724, 0.8724], ["Sr", 0.6689, 0.8545, 0.8116], ["O", 0.3405, 0.4626, 0.7642], ["O", 0.6879, 0.7897, 0.8964], ["O", 0.4788, 0.0868, 0.872], ["O", 0.5301, 0.944, 0.7851], ["Sr", 0.799, 0.1099, 0.9528], ["La", 0.7511, 0.4847, 0.9417], ["O", 0.0937, 0.035, 0.7491], ["O", 0.1351, 0.5294, 0.8329]]}, "definitions": "The barrier for holes is the channel's valence edge less the insulator's, and that for electrons is the insulator's conduction edge less the channel's. By our own rule, the glass's valence edge passes over one filled level for every 20 anions, which in oxides usually puts it 0.2 to 0.7 eV under the highest, and with nitrogen can put it further. Its conduction edge passes over up to as many empty levels that are spread over fewer than ten atoms.", "run_times": ["r²SCAN and HSE06 on the channel's crystal (8 atoms): 8 s on 16 vCPUs (Intel Xeon).", "melt, quench and vibrations of the glass with PET-MAD, 6 runs (99 atoms): 1,492 to 2,119 s each on 4 vCPUs (AMD EPYC).", "r²SCAN relaxation of the glass in the DFT code, 6 runs (99 atoms): 334 to 785 s each on 16 vCPUs (AMD EPYC, Intel Xeon).", "levels of the glass in the DFT code, once with HSE06 and twice with dielectric-dependent PBE0, 6 runs (99 atoms): 349 to 978 s each on 16 vCPUs (AMD EPYC, Intel Xeon).", "melt and quench of the insulator on the channel with PET-MAD, 10 runs (268 atoms): 1,048 to 1,860 s each on 16 vCPUs (AMD EPYC).", "r²SCAN relaxation of the stack in the DFT code, 10 runs (364 atoms): 319 to 863 s each on 16 vCPUs (Intel Xeon)."]}